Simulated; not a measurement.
{"formula": "Ni9ZnSn2", "space_group": "P4/mmm", "property": "magnetic moments under pressure", "method": {"name": "r²SCAN, from cells of slightly less and more volume with the shape and atoms relaxed, at 0 K", "program": "dft", "known_error": "In our tests of r²SCAN on three strongly magnetic metals, the net moment's fall with pressure was within 12% of the measured one in two of them, but three times too small in YFe₂, and in 29 crystals whose d ln m/d ln V was 1 or more, another meta-GGA found no magnetic order in half, and typically differed by a factor of two in the rest."}, "notes": ["The values leave out spin–orbit coupling.", "The remaining notes are on the crystal's structure and ground state.", "r²SCAN can give a metal moments that are too large, or that the real one lacks, and can choose the wrong order."], "caution": "The crystal's structure or ground state is in some doubt; see the notes after the results.", "structure": {"cell": {"a": 3.662, "c": 10.787}, "sites": [["Ni", "1a", 0, 0, 0], ["Ni", "2e", 0, 0.5, 0.5], ["Ni", "2g", 0, 0, 0.3297], ["Ni", "4i", 0, 0.5, 0.1547], ["Zn", "1c", 0.5, 0.5, 0], ["Sn", "2h", 0.5, 0.5, 0.3261]], "relaxed_in": "r²SCAN", "starting_structure": "a calculated one from the Alexandria database"}, "values": {"log_moment_slope_with_log_volume": 1.41, "hydrostatic_bulk_modulus_GPa": 187}, "ground_state": {"method": "r²SCAN", "program": "dft", "energy_above_hull_meV_per_atom": 18, "magnetic_order": "ferromagnetic", "kind_of_order_is_decided_in_this_method": false}, "notes_on_the_results": {"notes": ["With 2% less and more volume (steps of 0.02 in ln V), and the shape and atoms relaxed, in the same magnetic order, the pressure changes by +3.93 and −3.56 GPa, which is a bulk modulus of 187 GPa. Each 1% of volume changes a by 0.33% and c by 0.34%.", "The integral of the spin density's size, which is 0.26 μB per atom, changes by −2.78% when squeezed and by +2.86% when stretched, so d ln m/d ln V is 1.41. The net moment changes by −0.040 and +0.040 μB per formula unit.", "The remaining notes are on the crystal's structure and ground state.", "The magnetic order is undecided, since the lowest states are too close to rank with confidence."]}, "run_times": {"this_property": ["r²SCAN relaxation in a fixed cell, 5 runs (12 atoms, 588 k-points, spin-polarised): from 17 s (1 step) to 34 s (3 steps) on 16 vCPUs, summing to 2.0 min."]}}